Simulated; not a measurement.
{"formula": "TiCrPt6", "space_group": "P4/mmm", "property": "magnetocrystalline anisotropy and orbital moments", "method": {"name": "r²SCAN with spin–orbit coupling, in the projected form, by second variation, summed by tetrahedra", "program": "dft", "known_error": "On 20 ferromagnetic metals in our tests, given their measured structures and orders, it had the measured easy direction for 16 and the anisotropy constant within a factor of two for 10, but another order can reverse its sign. r²SCAN has no unique form for spins that can tilt. On 60 random magnets with small cells, in the DFT code but with smearing, older PAW data and coarser k-meshes, the spin–orbit part in its multicollinear form, which we trust less, differed from the projected form's by a median of 21%, and had the other sign for 6. In the projected form, second variation came within 10% of self-consistent runs for 56 of the 58 of those that had both."}, "notes": ["These values belong to the calculated collinear order, which may well not be the real one, and another order would have others.", "The anisotropy field is 2K/M, the magnetic hardness is √(K/μ₀M²), and the bound on the energy product is for a coercivity as large as that field.", "With so heavy an element, second variation can be a third off a self-consistent result.", "The anisotropy is for 0 K, and includes the dipolar energy. We haven't tested the orbital moments against measurements.", "An element's sites are numbered as they come in the structure.", "The remaining notes are on the crystal's structure and ground state.", "r²SCAN can give a metal moments that are too large, or that the real one lacks, and can choose the wrong order."], "caution": "The crystal's structure or ground state is in some doubt; see the notes after the results.", "values": {"anisotropy_constant_MJ_per_m3": 0.24, "anisotropy_energy_meV_per_magnetic_atom": 0.18, "easy_axis": "c", "direction_is_clear_of_the_k_point_error": true, "anisotropy_field_T": 1.8, "magnetic_hardness_parameter": 1.68, "bound_on_the_energy_product_kJ_per_m3": 21, "spin_magnetisation_T": 0.32, "orbital_moments_μB": {"spins along c": {"Ti": -0.033, "Cr": 0.062, "Pt1": -0.004, "Pt2": 0.059, "Pt3": 0.026}, "spins along a": {"Ti": -0.028, "Cr": 0.068, "Pt1": 0.004, "Pt2": 0.047, "Pt3": 0.025}}}, "structure": {"cell": {"a": 3.91, "c": 7.829}, "sites": [["Ti", "1a", 0, 0, 0], ["Cr", "1b", 0, 0, 0.5], ["Pt", "1c", 0.5, 0.5, 0], ["Pt", "1d", 0.5, 0.5, 0.5], ["Pt", "4i", 0, 0.5, 0.2461]], "relaxed_in": "r²SCAN", "starting_structure": "a calculated one from the Alexandria database"}, "ground_state": {"method": "r²SCAN", "program": "dft", "energy_above_hull_meV_per_atom": 0, "magnetic_order": "ferromagnetic", "kind_of_order_is_decided_in_this_method": false}, "notes_on_the_results": {"notes": ["Spin–orbit coupling is added to the collinear state by second variation. In r²SCAN the spin moments within atomic spheres are Ti 0.08, Cr 3.33, Pt1 −0.04, Pt2 −0.05 μB.", "The easy axis is c. Spins at right angles to it, along a, cost 0.176 meV per magnetic atom more, so K = 0.236 MJ/m³, to within about 0.081 from the k-points and how they are summed.", "In meV per magnetic atom, the energy along a less that along c is made of +0.090 from spin–orbit coupling in second variation with smearing, +0.121 from removing the smearing and −0.034 from the dipolar fields between the atoms (without a sample's shape). Half the change in each element's spin–orbit energy is Ti +0.037, Cr +0.011, Pt −0.191. That splits what two elements cause together equally between them, and would add up to the first part if second order were exact. Here the shares add up to −0.143, which is far from it, so they are at best a rough guide to which element causes the anisotropy.", "Orbital moments are means over a site's atoms, projected on orthogonalised (Löwdin) atomic orbitals, in second variation, and positive where parallel to the atom's spin.", "The dipolar part is summed over the spin density of the run without spin–orbit coupling. It leaves out each atom's field on itself, taking an atom to be all the points that lie nearest to it.", "In its projected form, r²SCAN sees the spin density only along the direction that is being tested, so a tilt of the spins away from that direction has no exchange field.", "By the DFT code's own check, second variation's spin–orbit part may be off even in sign, through terms of higher order in the coupling or too coarse a k-mesh.", "The finest k-mesh has 11,664 points. The directions' energies are summed on it by tetrahedra, which have no smearing but converge more slowly with the k-mesh. The density, the spin and orbital moments and the elements' shares have a Gaussian smearing of 0.1 eV. The PAW data and the cutoff, of 627 eV, are the defaults of the DFT code.", "The remaining notes are on the crystal's structure and ground state.", "The magnetic order is undecided, since the lowest states are too close to rank with confidence."]}, "run_times": {"this_property": ["r²SCAN single point (8 atoms, 432 k-points, spin-polarised): 26 s on 4 vCPUs (Intel Xeon).", "NumPy and SciPy, dipolar sum over the spin density: 4 s on 4 vCPUs (Intel Xeon).", "r²SCAN single point with force-theorem magnetic anisotropy, continued from the converged state, 2 runs (8 atoms, 432 k-points, spin-polarised): 3.6 min (3,456-point k-mesh for the non-self-consistent bands) and 8.2 min (11,664-point k-mesh for the non-self-consistent bands) on 4 vCPUs (Intel Xeon).", "Together these used 49 vCPU-minutes."]}}